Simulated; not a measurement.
{"formula": "Sc3Ni8Sn", "space_group": "P3m1", "property": "orbital make-up of the electronic states", "method": {"name": "r²SCAN, with Löwdin's projections of the states", "program": "our DFT code", "known_error": "In our tests on 61 crystals, our DFT code and VASP agreed within 0.05 eV on a centre and 1 point on a share nine times in ten, but another choice of orbitals often changes a share by 10 to 60% of itself, and typically moves a centre by 0.1 eV, or by 0.3 for an early metal's d and 0.7 for a metal's p."}, "notes": ["Our DFT code projects the states on free atoms' orbitals, made orthogonal by Löwdin's method, and our own script averages over energy, so counts and shares are approximate.", "A shell's centre is the mean energy of the middle 80% of its filled states, over all its element's atoms, and its marks are the means around their 10% and 90% points. Its count includes its share of the bonds, so a formally empty shell has one too.", "Energies are from the Fermi level, and states are counted down to −12 eV, or −17 for Sc 3d, Sn 5s and Sn 5p. A shell may have gaps between its marks, so its centre is a mean and needn't be a level. Weight in a distant band can pull a mark far out, and the centre too.", "Densities of states are of both spins, and are converged to about 5%, except beside narrow peaks and in dips. Those at the Fermi level are averaged over about 0.1 eV, so beside a steep edge they take in its tail.", "The rest of the states lies in shells that aren't named, such as most elements' outer s, or in no orbital, as between the atoms. Most metals' empty p shells aren't projected on, so their neighbours' counts and shares take in part of that weight.", "The d shell of Sc is wide enough to take in part of the neighbours' states, so its weight in the filled states and at the Fermi level can be too high.", "These states are calculated without spin–orbit coupling, which would split Sn 5p."], "caution": "The crystal's structure or ground state is in some doubt; see the notes after the results.", "values": {"filled_shells": {"Sc 3d": {"electrons_per_atom": 2.0, "centre_eV": -2.43, "lower_mark_eV": -4.8, "upper_mark_eV": -0.5}, "Ni 3d": {"electrons_per_atom": 8.9, "centre_eV": -2.05, "lower_mark_eV": -3.6, "upper_mark_eV": -0.7}, "Sn 5s": {"electrons_per_atom": 1.4, "centre_eV": -8.55, "lower_mark_eV": -9.9, "upper_mark_eV": -3.3}, "Sn 5p": {"electrons_per_atom": 3.1, "centre_eV": -4.15, "lower_mark_eV": -6.4, "upper_mark_eV": -1.1}}, "states_at_the_fermi_level_per_eV_per_atom": 0.66, "mean_states_per_eV_per_atom_in_ranges_from_the_fermi_level": {"−1.5 to 0 eV": 1.54, "−0.3 to 0 eV": 0.8, "0 to 0.3 eV": 0.75, "0 to 1.5 eV": 0.77}, "shares_at_the_fermi_level_percent": {"Ni 3d": 61, "Sc 3d": 15, "Sn 5p": 7, "Sn 5s": 1, "the rest": 17}, "states_at_the_fermi_level_per_eV_per_atom_of_its_element": {"Sc 3d": 0.41, "Ni 3d": 0.6, "Sn 5s": 0.055, "Sn 5p": 0.52}}, "structure": {"cell": {"a": 4.854, "c": 7.894}, "sites": [["Sc", "1a", 0, 0, 0], ["Sc", "1a", 0, 0, 0.3782], ["Sc", "1b", "1/3", "2/3", 0.52], ["Ni", "1c", "2/3", "1/3", 0.4369], ["Ni", "1c", "2/3", "1/3", 0.9415], ["Ni", "3d", 0.499, 0.501, 0.1935], ["Ni", "3d", 0.8336, 0.1664, 0.6892], ["Sn", "1b", "1/3", "2/3", 0.8885]], "relaxed_in": "r²SCAN", "starting_structure": "a calculated one from the Alexandria database"}, "ground_state": {"method": "r²SCAN", "program": "our DFT code", "energy_above_hull_meV_per_atom": 23, "magnetic_order": "antiferromagnetic", "kind_of_order_is_decided_in_this_method": false}, "notes_on_the_results": {"notes": ["Within 1.5 eV of the Fermi level the density of states, per eV and atom and averaged over about 0.1 eV, is highest (2.26) at −1.15 eV. Within 1.5 eV of the Fermi level it is lowest (0.35) at +0.65 eV.", "The remaining notes are on the crystal's structure and ground state.", "Another structure of this formula, one from Alexandria in space group R3m, lies 12 meV per atom below the crystal.", "The magnetic order is undecided, since the lowest states are too close to rank with confidence. DFT often gives a metal weak moments that the real one lacks, so this one's may not be real."]}, "run_times": {"this_property": ["Our DFT code, r²SCAN single point with density of states (24 atoms, 243 k-points, 1,280-point k-mesh for the density of states, spin-polarised): 5.5 min on 16 vCPUs (Intel Xeon)."]}}